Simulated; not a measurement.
{"formula": "NiPt", "space_group": "Pm", "property": "band gap", "method": {"name": "HSE06, without phonons or spin–orbit coupling", "program": "dft", "known_error": "In our tests HSE06 closed several narrow gaps, of up to 0.3 eV, and an optical one of 0.75 eV. A zero can also be false where the real crystal has a lower symmetry."}, "notes": ["The remaining notes are on the crystal's structure and ground state.", "r²SCAN can give a metal moments that are too large, or that the real one lacks, and can choose the wrong order."], "caution": "The crystal's structure or ground state is in some doubt; see the notes after the results.", "values": {"band_gap_eV": 0.0}, "measured": ["Measured on Pt0.5Ni0.5 (alloy, disordered fcc, Fm-3m): band gap 0 eV (a metal, no gap)."], "structure": {"cell": {"a": 7.891, "b": 2.706, "c": 7.935, "beta": 109.61}, "sites": [["Ni", "1a", 0, 0, 0], ["Ni", "1a", 0.0003, 0, 0.3347], ["Ni", "1a", 0.4882, 0, 0.5057], ["Ni", "1a", 0.4991, 0, 0.8295], ["Ni", "1b", 0.257, 0.5, 0.5924], ["Ni", "1b", 0.757, 0.5, 0.4198], ["Pt", "1a", 0.5113, 0, 0.186], ["Pt", "1a", 0.9999, 0, 0.6535], ["Pt", "1b", 0.2418, 0.5, 0.2657], ["Pt", "1b", 0.255, 0.5, 0.916], ["Pt", "1b", 0.7331, 0.5, 0.7385], ["Pt", "1b", 0.7635, 0.5, 0.0888]], "relaxed_in": "r²SCAN", "starting_structure": "a calculated one from the Alexandria database"}, "ground_state": {"method": "r²SCAN", "program": "dft", "energy_above_hull_meV_per_atom": 37, "band_gap_eV": 0.0, "band_gap_with_spin_orbit_eV": 0.0, "magnetic_order": "ferromagnetic"}, "notes_on_the_results": {"notes": ["Neither spin has a gap at the Fermi level in HSE06.", "The remaining notes are on the crystal's structure and ground state.", "The crystal lies 37 meV per atom above another structure of this formula, one from the Materials Project in space group P4/mmm."]}, "run_times": {"this_property": ["HSE06 single point with band energies (12 atoms, 108 k-points, bands at 14 k-points, spin-polarised): 3.7 min on 16 vCPUs (AMD EPYC).", "HSE06 single point (12 atoms, 108 k-points, spin-polarised): 3.0 min on 16 vCPUs (AMD EPYC).", "Together these used 1.8 vCPU-hours."]}}